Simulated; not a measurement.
{"formula": "La3Cu3Ga", "space_group": "Cmcm", "property": "Bader charges", "method": {"name": "r²SCAN, with Bader's analysis of the density", "program": "our DFT code", "known_error": "In our tests on over 100 crystals, our DFT code's and VASP's mean charges of an element differed by 0.01 e in the median, and by about 0.3 e at most, in perchlorates, where our DFT code's match a calculation with all the electrons."}, "notes": ["Sites are numbered by element in the order of the structure's list, and are given only where an element's atoms differ by 0.05 e or more.", "A Bader charge is not an oxidation state: in a salt it's usually smaller, and in an alloy it also counts how the atoms share the space.", "Our own script averages the atoms' charges, and gives any maximum of the density on a bond between two like atoms of a non-metal or metalloid to those atoms.", "Electrons between the atoms, as in an electride, count as an atom's unless the density has a maximum there."], "structure": {"cell": {"a": 4.332, "b": 10.605, "c": 13.849}, "sites": [["La", "4c", 0, 0.0029, 0.25], ["La", "8f", 0, 0.2874, 0.1009], ["Cu", "4c", 0, 0.6986, 0.25], ["Cu", "8f", 0, 0.4293, 0.5889], ["Ga", "4a", 0, 0, 0]], "relaxed_in": "r²SCAN", "starting_structure": "a calculated one from the Alexandria database"}, "values": {"mean_charges_e": {"La": 1.15, "Cu": -0.86, "Ga": -0.86}, "charges_of_unlike_sites_e": {"La1": 1.19, "La2": 1.13, "Cu1": -1.08, "Cu2": -0.75}, "mean_basin_volumes_Å3": {"La": 24.9, "Cu": 20.1, "Ga": 23.9}}, "ground_state": {"method": "r²SCAN", "program": "our DFT code", "energy_above_hull_meV_per_atom": 37, "magnetic_order": "none"}, "run_times": {"this_property": ["Our DFT code, r²SCAN single point with Bader charges (14 atoms, 288 k-points): 20 s on 16 vCPUs (Intel Xeon)."]}}